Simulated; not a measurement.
{"formula": "CaThV2O8", "space_group": "I-4m2", "property": "orbital make-up of the electronic states", "method": {"name": "r²SCAN, with Löwdin's projections of the states", "program": "our DFT code", "known_error": "In our tests on 61 crystals, our DFT code and VASP agreed within 0.05 eV on a centre and 1 point on a share nine times in ten, but another choice of orbitals often changes a share by 10 to 60% of itself, and typically moves a centre by 0.1 eV, or by 0.3 for an early metal's d and 0.7 for a metal's p."}, "notes": ["Our DFT code projects the states on free atoms' orbitals, made orthogonal by Löwdin's method, and our own script averages over energy, so counts and shares are approximate.", "A shell's centre is the mean energy of the middle 80% of its filled states, over all its element's atoms, and its marks are the means around their 10% and 90% points. Its count includes its share of the bonds, so a formally empty shell has one too.", "What a shell has below the lowest energy that is counted, as in the 2s bands of N, O and F, is left out, so its count can be short.", "Energies are from the valence-band top, and states are counted down to −12 eV. A shell may have gaps between its marks, so its centre is a mean and needn't be a level. Weight in a distant band can pull a mark far out, and the centre too.", "The shares of the highest filled and the lowest empty state are means over any states that are degenerate with them. Those within 0.3 eV can differ, since a flatter band nearby can outweigh that state.", "In reality the 5f states of Th are much changed by spin–orbit coupling and by correlation, which are left out, so their figures are only a rough guide.", "The rest of the states lies in shells that aren't named, such as most elements' outer s, or in no orbital, as between the atoms. Most metals' empty p shells aren't projected on, so their neighbours' counts and shares take in part of that weight.", "The empty d shell of Ca is projected on for the shares, and not for the counts.", "The d shells of Ca and Th are wide enough to take in part of the neighbours' states, so their weight in the filled states can be too high.", "The f shell of Th is empty in the free atom, so its count is mixed in from other states, and its weight in the filled states depends much on the projection.", "These states are calculated without spin–orbit coupling, which would split Th 5f and Th 6d.", "The remaining notes are on the crystal's structure and ground state.", "In our tests on thirteen oxides of pentavalent V, the gap in r²SCAN was from 13% narrower than the measured one to 30% wider, and more often wider."], "structure": {"cell": {"a": 7.279, "c": 6.424}, "sites": [["Ca", "2a", 0, 0, 0], ["Th", "2c", 0, 0.5, 0.25], ["V", "2b", 0, 0, 0.5], ["V", "2d", 0, 0.5, 0.75], ["O", "8i", 0.1834, 0, 0.6657], ["O", "8i", 0.3215, 0, 0.0768]], "relaxed_in": "r²SCAN", "starting_structure": "a calculated one, made by putting other elements into a structure from the Materials Project or the Crystallography Open Database and relaxing it with the learned potential PET-OMat"}, "values": {"filled_shells": {"Th 6d": {"electrons_per_atom": 1.3, "centre_eV": -2.75, "lower_mark_eV": -3.8, "upper_mark_eV": -1.1}, "Th 5f": {"electrons_per_atom": 0.6, "centre_eV": -1.67, "lower_mark_eV": -2.9, "upper_mark_eV": -0.5}, "V 3d": {"electrons_per_atom": 2.9, "centre_eV": -2.85, "lower_mark_eV": -3.7, "upper_mark_eV": -1.8}, "O 2p": {"electrons_per_atom": 4.8, "centre_eV": -1.8, "lower_mark_eV": -3.4, "upper_mark_eV": -0.4}}, "shares_within_0.3_eV_of_the_valence_band_top_percent": {"O 2p": 97, "Th 5f": 1, "the rest": 1}, "shares_within_0.3_eV_of_the_conduction_band_bottom_percent": {"V 3d": 68, "O 2p": 13, "Th 6d": 12, "Ca 3d": 3, "Th 5f": 2, "the rest": 1}, "shares_of_the_highest_filled_state_percent": {"O 2p": 99, "the rest": 1}, "shares_of_the_lowest_empty_state_percent": {"V 3d": 70, "Th 6d": 17, "O 2p": 9, "Ca 3d": 4, "the rest": 1}}, "ground_state": {"method": "r²SCAN", "program": "our DFT code", "energy_above_hull_meV_per_atom": 0, "magnetic_order": "none"}, "run_times": {"this_property": ["Our DFT code, r²SCAN single point with density of states, 2 runs (12 atoms, 5×5×5 k-mesh, 12×12×12 k-mesh for the density of states): 22 to 50 s each on 16 vCPUs (Intel Xeon).", "Of these, the runs added for the analysis of the shells (methods run: r²SCAN) used 13 vCPU-minutes.", "Of these, the runs added for the analysis of the band edges (methods run: r²SCAN) used 5.9 vCPU-minutes.", "A calculation may also rest on runs that weren't added for it."]}}